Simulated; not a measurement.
{"formula": "Li2SnS3", "space_group": "C2/c", "property": "surface energy and band edges", "of": {"face": "(0 0 1)", "termination": "half a plane of Li, with 3 S at 1.59 Å beneath it as cut"}, "method": {"name": "r²SCAN on a slab, with HSE06 for the band edges that are marked so", "program": "dft", "known_error": "In our tests on ten faces, ionisation energies were on average 0.4 eV off in HSE06 and 0.8 in r²SCAN, and up to 1.1 and 1.7 too low (MgO), and seven faces' affinities 0.3 and 0.4 eV off on average, and up to 0.9 and 1.2; the surface energy is untested."}, "notes": ["The cut leaves half of one plane on each side, and a face that ends in a whole plane can have very different values.", "The cut breaks 25.2 Li–S (2.56 to 2.74 Å) bonds per nm², for the two new faces together.", "The slab is bare and stoichiometric. A learned potential (PET-OMat) chose its cut and starting positions, from which r²SCAN relaxed it, with its middle held. A reconstruction may have been missed.", "The values leave out spin–orbit coupling.", "The remaining notes are on the crystal's structure and ground state.", "The crystal lies 8 meV per atom above another structure of this formula, one built by analogy with a form of Li₂SnSe₃, in space group Cc.", "A real form can lie above another if it is made at high pressure or temperature. DFT can also misrank two forms, as r²SCAN puts rutile above anatase, and hcp Co above bcc.", "The gap in r²SCAN is typically 20 to 30% too narrow, by our tests."], "values": {"surface_energy_J_per_m2": 0.45, "ionisation_energy_eV": 4.71, "electron_affinity_eV": 2.9, "ionisation_energy_hse06_eV": 5.06, "electron_affinity_hse06_eV": 2.74, "gap_at_face_eV": 1.81, "tensile_surface_stress_averaged_over_directions_N_per_m": -0.6, "outer_atoms_move_out_from_slab_middle_A": {"Li": -0.63}}, "structure": {"cell": {"a": 6.42, "b": 11.128, "c": 12.447, "beta": 99.88}, "sites": [["Li", "4c", 0.25, 0.25, 0], ["Li", "4e", 0, 0.5827, 0.25], ["Li", "8f", 0.2432, 0.0852, 0.5], ["Sn", "4e", 0, 0.2501, 0.25], ["Sn", "4e", 0, 0.9165, 0.25], ["S", "8f", 0.1119, 0.0828, 0.1306], ["S", "8f", 0.1346, 0.4079, 0.1287], ["S", "8f", 0.1351, 0.2424, 0.6305]], "relaxed_in": "r²SCAN", "starting_structure": "a measured one from the Crystallography Open Database", "slab": {"atoms": 96, "thickness_A": 24.5, "surface_cell": {"a": 6.42, "b": 11.12, "gamma": 90.0}}}, "ground_state": {"method": "r²SCAN", "program": "dft", "energy_above_hull_meV_per_atom": 8, "magnetic_order": "none"}, "run_times": {"this_property": ["The learned potential PET-OMat, first guess at the structure, which DFT may not use (24 atoms): 9 s on 4 vCPUs (Intel Xeon).", "The learned potential PET-OMat, screening and relaxations of candidate slabs, 4 runs: from 80 s (at most 128 atoms, 1 face) to 6.3 min (at most 128 atoms, 16 faces) on 16 vCPUs, summing to 15 min.", "r²SCAN relaxation in a fixed cell, 6 runs (cell with vacuum): from 26 s (48 atoms, 6 k-points, 5 steps) to 1.8 min (144 atoms, 4 k-points, 8 steps) on 16 vCPUs, summing to 6.2 min.", "r²SCAN single point, 10 runs: from 12 s (48 atoms, 16 k-points) to 54 s (144 atoms, 4 k-points, cell with vacuum) on 16 vCPUs, summing to 4.8 min.", "r²SCAN single point, 2 runs (24 atoms, 40 k-points): 19 to 20 s each on 4 vCPUs (AMD EPYC).", "r²SCAN single point with band energies, 3 runs (cell with vacuum): from 72 s (96 atoms, 8 k-points, bands at 17 k-points) to 2.5 min (144 atoms, 4 k-points, bands at 14 k-points) on 16 vCPUs (AMD EPYC), summing to 6.1 min.", "r²SCAN single point with band energies, 2 runs (24 atoms, 24 k-points, bands at 1 k-point): 13 to 14 s each on 4 vCPUs (AMD EPYC).", "HSE06 single point with band energies (24 atoms, 24 k-points, bands at 6 k-points): 32 s on 16 vCPUs (AMD EPYC).", "HSE06 single point, 3 runs (cell with vacuum): from 46 s (48 atoms, 4 k-points) to 2.2 min (96 atoms, 2 k-points) on 16 vCPUs (AMD EPYC), summing to 5.0 min.", "Together these used 10 vCPU-hours.", "These runs were for 3 cuts of its faces together."]}}